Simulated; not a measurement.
{"formula": "Sr3Ga3NbSi2O14", "space_group": "P321", "property": "elastic stiffness", "method": {"name": "r²SCAN, from the stresses under strains of about 1% with the atoms relaxed, at 0 K", "program": "dft", "known_error": "In our tests of r²SCAN on semiconductors and insulators without moments, the bulk modulus was typically 6% from the measured one (167 crystals), and the shear modulus 4%, mostly too high (57)."}, "notes": ["The constants are the independent ones, in Voigt's notation, with x along a and y in the plane of a and b.", "The first three moduli are a polycrystal's, as Hill's means of Reuss's and Voigt's bounds, and they give the sound speeds and the Debye temperature. The hydrostatic bulk modulus is a single crystal's, in the limit of zero pressure. The minimum conductivity is Cahill's estimate of what vibrations alone would carry in the same solid fully disordered, at high temperature, and isn't the crystal's.", "An elastically stable crystal can still have unstable vibrations.", "The remaining notes are on the crystal's structure and ground state.", "In a wide-gap oxide of Ti, V, Nb, Ta, Mo or W, the gap in r²SCAN is typically 0 to 15% below the measured edge of absorption, by our tests."], "caution": "The crystal's structure or ground state is in some doubt; see the notes after the results.", "structure": {"cell": {"a": 8.3, "c": 5.081}, "sites": [["Sr", "3e", 0.4281, 0, 0], ["Ga", "3f", 0.746, 0, 0.5], ["Nb", "1a", 0, 0, 0], ["Si", "2d", "1/3", "2/3", 0.464], ["O", "2d", "1/3", "2/3", 0.7782], ["O", "6g", 0.0941, 0.2217, 0.7682], ["O", "6g", 0.1668, 0.6927, 0.3305]], "relaxed_in": "r²SCAN", "starting_structure": "a calculated one from the Materials Project"}, "values": {"bulk_modulus_GPa": 104, "shear_modulus_GPa": 50.0, "young_modulus_GPa": 129, "poisson_ratio": 0.29, "elastically_stable": true, "elastic_constants_GPa": {"C11": 157, "C12": 66.8, "C13": 74.5, "C33": 199, "C44": 54.1, "C14": -3.4}, "density_g_per_cm3": 4.63, "hydrostatic_bulk_modulus_GPa": 103, "bulk_modulus_bounds_GPa": [103, 105], "shear_modulus_bounds_GPa": [49.6, 50.4], "universal_anisotropy_index": 0.1, "bulk_over_shear_modulus": 2.08, "young_moduli_along_x_y_z_GPa": [116, 116, 149], "linear_compressibilities_along_x_y_z_per_TPa": [3.73, 3.73, 2.23], "longitudinal_sound_speed_km_per_s": 6.07, "transverse_sound_speed_km_per_s": 3.29, "mean_sound_speed_km_per_s": 3.67, "debye_temperature_K": 462, "minimum_lattice_thermal_conductivity_W_per_m_K": 1.3}, "measured": ["Measured: density 4.65 g/cm³ (langasite type, single crystal, 298 K)."], "ground_state": {"method": "r²SCAN", "program": "dft", "energy_above_hull_meV_per_atom": 0, "magnetic_order": "none"}, "notes_on_the_results": {"notes": ["The remaining notes are on the crystal's structure and ground state.", "Learned potentials relaxed some other structures of this formula and put them higher, and DFT didn't calculate them, so one may still be lower."]}, "run_times": {"this_property": ["r²SCAN relaxation in a fixed cell for the elastic constants, 5 runs (23 atoms, 72 k-points): from 10 s (1 step) to 38 s (6 steps) on 16 vCPUs (AMD EPYC), summing to 2.5 min."]}}